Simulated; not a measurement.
{"material": "amorphous Nb₀.₈Ba₀.₂O₁.₆N₀.₄ on 4H-SiC", "family": "amorphous insulators on GaN and silicon carbide", "design": {"channel": "4H-SiC", "host": "Nb", "guest": "Ba", "share": 0.2, "nitrogen": 0.2}, "what": "one periodic stack of amorphous Nb₀.₈Ba₀.₂O₁.₆N₀.₄ and 4H-SiC(0001), with two interfaces", "formula": "Ba6Nb24C120H24N14O57Si120", "method": "Quenched from the melt with the learned potential PET-MAD, and partly relaxed in r²SCAN with the channel's inner planes held. The barriers use this stack's line-up, HSE06 edges for the channel, and dielectric-dependent PBE0 edges for the vibrating glass. The channel is two mirrored halves, whose backs are capped with hydrogen and face each other across a gap.", "check_against_measurements": {"summary": "Barriers for holes were compared with 18 photoemission values from three groups, mostly of simple oxides on GaN. A change of insulator within one group's values was 0.63 eV off, against 1.03 eV for predicting no change, but among the metal oxides alone it was hardly better than predicting no change. Barriers for electrons failed the same check (1.6 eV off, no better than no change), and oxynitrides, the interface's own dipole and the other properties are unchecked.", "properties": {"barrier for holes": {"bar": "missed, with an error in a change of 0.63 eV, where 0.5 was allowed and predicting no change gives 1.03", "least_change_taken_as_resolved": "0.65 eV"}}, "failed": {"barrier for electrons": "an error in a change of 1.63 eV, against a bar of 0.50 and 1.60 for predicting no change"}}, "known_limit": "Against 12 measured cases on GaN and SiC, ten of this method's conduction edges were within about 0.8 eV, as often high as low. MgO's was about 3 eV too low, and that of an oxide of Al and Ti 1.5 eV too high. So a change in the barrier for electrons between insulators was no better than predicting none.", "caveats": ["By our own rule, a cell is partly crystallised if its cations' strongest Bragg peak is over half a perfect crystal's. Glassy ones have 0.15 to 0.4 of it, and some lie between.", "The hybrid's gaps of these glasses can miss those of real films by about 2 eV either way. Silica's is 9.9 eV against a measured 8.9 (Afanas'ev and Stesmans, 2000), and MgO's barriers on GaN are 2.3 eV for holes and 0.1 for electrons, against a measured 1.2 and 2.8 (Supardan and colleagues, 2019)."], "quench_ps": 13.8, "partly_crystallised": false, "strongest_bragg_peak_of_the_cations": 0.31, "barriers_ev": {"electrons": -0.098, "holes": 1.151}, "r2scan_gap_at_one_k_point_ev": 0.717, "largest_force_left_ev_angstrom": 0.192, "structure_from_learned_potential": {"lattice_angstrom": [[9.228, 5.328, 0.0], [-9.228, 5.328, 0.0], [0.0, 0.0, 52.358]], "sites_fractional": [["Si", 0.0047, 0.5044, 0.5242], ["Si", 0.1664, 0.8383, 0.5235], ["Si", 0.0026, 0.0035, 0.5236], ["Si", 0.1651, 0.3348, 0.523], ["Si", 0.3323, 0.671, 0.5226], ["Si", 0.3368, 0.171, 0.5239], ["Si", 0.4974, 0.5042, 0.5224], ["Si", 0.6649, 0.8388, 0.5236], ["Si", 0.5028, 0.0058, 0.5227], ["Si", 0.6697, 0.3382, 0.5209], ["Si", 0.8281, 0.6676, 0.5254], ["Si", 0.836, 0.1699, 0.5228], ["C", 0.1668, 0.6722, 0.5113], ["C", 0.3347, 0.0036, 0.5115], ["C", 0.169, 0.1695, 0.5116], ["C", 0.3307, 0.5021, 0.5112], ["C", 0.4998, 0.8375, 0.5112], ["C", 0.5004, 0.3377, 0.511], ["C", 0.6653, 0.6711, 0.5118], ["C", 0.8349, 0.0019, 0.5117], ["C", 0.6696, 0.1699, 0.5106], ["C", 0.8373, 0.5063, 0.5121], ["C", 0.997, 0.834, 0.5124], ["C", 0.0003, 0.3361, 0.5111], ["Si", 0.1665, 0.6678, 0.4754], ["Si", 0.3334, 0.0004, 0.4754], ["Si", 0.1671, 0.167, 0.4754], ["Si", 0.3326, 0.5001, 0.4752], ["Si", 0.4998, 0.834, 0.4752], ["Si", 0.4995, 0.3339, 0.4751], ["Si", 0.6669, 0.6678, 0.4756], ["Si", 0.8337, 0.0, 0.4754], ["Si", 0.6674, 0.167, 0.4749], ["Si", 0.8347, 0.5019, 0.4757], ["Si", 0.9989, 0.8329, 0.4758], ["Si", 0.9999, 0.3338, 0.4753], ["C", 0.1667, 0.5, 0.4634], ["C", 0.3333, 0.8333, 0.4634], ["C", 0.1667, 1.0, 0.4634], ["C", 0.3333, 0.3333, 0.4634], ["C", 0.5, 0.6667, 0.4634], ["C", 0.5, 0.1667, 0.4634], ["C", 0.6667, 0.5, 0.4634], ["C", 0.8333, 0.8333, 0.4634], ["C", 0.6667, 1.0, 0.4634], ["C", 0.8333, 0.3333, 0.4634], ["C", 0.0, 0.6667, 0.4634], ["C", 0.0, 0.1667, 0.4634], ["Si", 0.1667, 0.5, 0.4272], ["Si", 0.3333, 0.8333, 0.4272], ["Si", 0.1667, 1.0, 0.4272], ["Si", 0.3333, 0.3333, 0.4272], ["Si", 0.5, 0.6667, 0.4272], ["Si", 0.5, 0.1667, 0.4272], ["Si", 0.6667, 0.5, 0.4272], ["Si", 0.8333, 0.8333, 0.4272], ["Si", 0.6667, 1.0, 0.4272], ["Si", 0.8333, 0.3333, 0.4272], ["Si", 0.0, 0.6667, 0.4272], ["Si", 0.0, 0.1667, 0.4272], ["C", 0.1667, 0.6667, 0.4152], ["C", 0.3333, 0.0, 0.4152], ["C", 0.1667, 0.1667, 0.4152], ["C", 0.3333, 0.5, 0.4152], ["C", 0.5, 0.8333, 0.4152], ["C", 0.5, 0.3333, 0.4152], ["C", 0.6667, 0.6667, 0.4152], ["C", 0.8333, 0.0, 0.4152], ["C", 0.6667, 0.1667, 0.4152], ["C", 0.8333, 0.5, 0.4152], ["C", 0.0, 0.8333, 0.4152], ["C", 0.0, 0.3333, 0.4152], ["Si", 0.1667, 0.6667, 0.3791], ["Si", 0.3333, 0.0, 0.3791], ["Si", 0.1667, 0.1667, 0.3791], ["Si", 0.3333, 0.5, 0.3791], ["Si", 0.5, 0.8333, 0.3791], ["Si", 0.5, 0.3333, 0.3791], ["Si", 0.6667, 0.6667, 0.3791], ["Si", 0.8333, 0.0, 0.3791], ["Si", 0.6667, 0.1667, 0.3791], ["Si", 0.8333, 0.5, 0.3791], ["Si", 0.0, 0.8333, 0.3791], ["Si", 0.0, 0.3333, 0.3791], ["C", 1.0, 0.5, 0.3672], ["C", 0.1667, 0.8333, 0.3672], ["C", 0.0, 0.0, 0.3672], ["C", 0.1667, 0.3333, 0.3672], ["C", 0.3333, 0.6667, 0.3672], ["C", 0.3333, 0.1667, 0.3672], ["C", 0.5, 0.5, 0.3672], ["C", 0.6667, 0.8333, 0.3672], ["C", 0.5, 1.0, 0.3672], ["C", 0.6667, 0.3333, 0.3672], ["C", 0.8333, 0.6667, 0.3672], ["C", 0.8333, 0.1667, 0.3672], ["Si", 1.0, 0.5, 0.331], ["Si", 0.1667, 0.8333, 0.331], ["Si", 0.0, 0.0, 0.331], ["Si", 0.1667, 0.3333, 0.331], ["Si", 0.3333, 0.6667, 0.331], ["Si", 0.3333, 0.1667, 0.331], ["Si", 0.5, 0.5, 0.331], ["Si", 0.6667, 0.8333, 0.331], ["Si", 0.5, 1.0, 0.331], ["Si", 0.6667, 0.3333, 0.331], ["Si", 0.8333, 0.6667, 0.331], ["Si", 0.8333, 0.1667, 0.331], ["C", 0.1667, 0.6667, 0.319], ["C", 0.3333, 0.0, 0.319], ["C", 0.1667, 0.1667, 0.319], ["C", 0.3333, 0.5, 0.319], ["C", 0.5, 0.8333, 0.319], ["C", 0.5, 0.3333, 0.319], ["C", 0.6667, 0.6667, 0.319], ["C", 0.8333, 0.0, 0.319], ["C", 0.6667, 0.1667, 0.319], ["C", 0.8333, 0.5, 0.319], ["C", 0.0, 0.8333, 0.319], ["C", 0.0, 0.3333, 0.319], ["H", 0.1667, 0.6667, 0.2986], ["H", 0.3333, 0.0, 0.2986], ["H", 0.1667, 0.1667, 0.2986], ["H", 0.3333, 0.5, 0.2986], ["H", 0.5, 0.8333, 0.2986], ["H", 0.5, 0.3333, 0.2986], ["H", 0.6667, 0.6667, 0.2986], ["H", 0.8333, 0.0, 0.2986], ["H", 0.6667, 0.1667, 0.2986], ["H", 0.8333, 0.5, 0.2986], ["H", 0.0, 0.8333, 0.2986], ["H", 0.0, 0.3333, 0.2986], ["Si", 0.998, 0.5044, 0.9979], ["Si", 0.164, 0.8337, 0.0005], ["Si", 0.0001, 0.0009, 0.0005], ["Si", 0.171, 0.3347, 0.0005], ["Si", 0.3297, 0.6647, 0.9986], ["Si", 0.3348, 0.1656, 0.9994], ["Si", 0.5012, 0.5001, 0.0003], ["Si", 0.6659, 0.8348, 0.9993], ["Si", 0.5001, 0.9964, 0.0004], ["Si", 0.6641, 0.3293, 0.9996], ["Si", 0.8315, 0.6672, 0.0003], ["Si", 0.8365, 0.1673, 0.9998], ["C", 0.1644, 0.6668, 0.0115], ["C", 0.3342, 0.9992, 0.0119], ["C", 0.1683, 0.1666, 0.0122], ["C", 0.3345, 0.5012, 0.012], ["C", 0.498, 0.8305, 0.0116], ["C", 0.5004, 0.332, 0.0121], ["C", 0.6663, 0.6687, 0.0117], ["C", 0.8333, 0.0001, 0.012], ["C", 0.6678, 0.1648, 0.0117], ["C", 0.8303, 0.4981, 0.0113], ["C", 0.998, 0.8338, 0.0125], ["C", 0.0025, 0.3372, 0.0107], ["Si", 0.1661, 0.6663, 0.0476], ["Si", 0.3336, 0.9999, 0.048], ["Si", 0.1673, 0.1668, 0.0481], ["Si", 0.3334, 0.5004, 0.048], ["Si", 0.4994, 0.8325, 0.0478], ["Si", 0.5001, 0.333, 0.048], ["Si", 0.6665, 0.6672, 0.0479], ["Si", 0.8332, 0.9999, 0.048], ["Si", 0.667, 0.1664, 0.0479], ["Si", 0.8328, 0.4994, 0.0477], ["Si", 0.9995, 0.8334, 0.0483], ["Si", 0.0006, 0.3346, 0.0475], ["C", 0.1667, 0.5, 0.06], ["C", 0.3333, 0.8333, 0.06], ["C", 0.1667, 1.0, 0.06], ["C", 0.3333, 0.3333, 0.06], ["C", 0.5, 0.6667, 0.06], ["C", 0.5, 0.1667, 0.06], ["C", 0.6667, 0.5, 0.06], ["C", 0.8333, 0.8333, 0.06], ["C", 0.6667, 1.0, 0.06], ["C", 0.8333, 0.3333, 0.06], ["C", 0.0, 0.6667, 0.06], ["C", 0.0, 0.1667, 0.06], ["Si", 0.1667, 0.5, 0.0962], ["Si", 0.3333, 0.8333, 0.0962], ["Si", 0.1667, 1.0, 0.0962], ["Si", 0.3333, 0.3333, 0.0962], ["Si", 0.5, 0.6667, 0.0962], ["Si", 0.5, 0.1667, 0.0962], ["Si", 0.6667, 0.5, 0.0962], ["Si", 0.8333, 0.8333, 0.0962], ["Si", 0.6667, 1.0, 0.0962], ["Si", 0.8333, 0.3333, 0.0962], ["Si", 0.0, 0.6667, 0.0962], ["Si", 0.0, 0.1667, 0.0962], ["C", 0.1667, 0.6667, 0.1082], ["C", 0.3333, 0.0, 0.1082], ["C", 0.1667, 0.1667, 0.1082], ["C", 0.3333, 0.5, 0.1082], ["C", 0.5, 0.8333, 0.1082], ["C", 0.5, 0.3333, 0.1082], ["C", 0.6667, 0.6667, 0.1082], ["C", 0.8333, 0.0, 0.1082], ["C", 0.6667, 0.1667, 0.1082], ["C", 0.8333, 0.5, 0.1082], ["C", 0.0, 0.8333, 0.1082], ["C", 0.0, 0.3333, 0.1082], ["Si", 0.1667, 0.6667, 0.1443], ["Si", 0.3333, 0.0, 0.1443], ["Si", 0.1667, 0.1667, 0.1443], ["Si", 0.3333, 0.5, 0.1443], ["Si", 0.5, 0.8333, 0.1443], ["Si", 0.5, 0.3333, 0.1443], ["Si", 0.6667, 0.6667, 0.1443], ["Si", 0.8333, 0.0, 0.1443], ["Si", 0.6667, 0.1667, 0.1443], ["Si", 0.8333, 0.5, 0.1443], ["Si", 0.0, 0.8333, 0.1443], ["Si", 0.0, 0.3333, 0.1443], ["C", 1.0, 0.5, 0.1562], ["C", 0.1667, 0.8333, 0.1562], ["C", 0.0, 0.0, 0.1562], ["C", 0.1667, 0.3333, 0.1562], ["C", 0.3333, 0.6667, 0.1562], ["C", 0.3333, 0.1667, 0.1562], ["C", 0.5, 0.5, 0.1562], ["C", 0.6667, 0.8333, 0.1562], ["C", 0.5, 1.0, 0.1562], ["C", 0.6667, 0.3333, 0.1562], ["C", 0.8333, 0.6667, 0.1562], ["C", 0.8333, 0.1667, 0.1562], ["Si", 1.0, 0.5, 0.1924], ["Si", 0.1667, 0.8333, 0.1924], ["Si", 0.0, 0.0, 0.1924], ["Si", 0.1667, 0.3333, 0.1924], ["Si", 0.3333, 0.6667, 0.1924], ["Si", 0.3333, 0.1667, 0.1924], ["Si", 0.5, 0.5, 0.1924], ["Si", 0.6667, 0.8333, 0.1924], ["Si", 0.5, 1.0, 0.1924], ["Si", 0.6667, 0.3333, 0.1924], ["Si", 0.8333, 0.6667, 0.1924], ["Si", 0.8333, 0.1667, 0.1924], ["C", 0.1667, 0.6667, 0.2044], ["C", 0.3333, 0.0, 0.2044], ["C", 0.1667, 0.1667, 0.2044], ["C", 0.3333, 0.5, 0.2044], ["C", 0.5, 0.8333, 0.2044], ["C", 0.5, 0.3333, 0.2044], ["C", 0.6667, 0.6667, 0.2044], ["C", 0.8333, 0.0, 0.2044], ["C", 0.6667, 0.1667, 0.2044], ["C", 0.8333, 0.5, 0.2044], ["C", 0.0, 0.8333, 0.2044], ["C", 0.0, 0.3333, 0.2044], ["H", 0.1667, 0.6667, 0.2248], ["H", 0.3333, 0.0, 0.2248], ["H", 0.1667, 0.1667, 0.2248], ["H", 0.3333, 0.5, 0.2248], ["H", 0.5, 0.8333, 0.2248], ["H", 0.5, 0.3333, 0.2248], ["H", 0.6667, 0.6667, 0.2248], ["H", 0.8333, 0.0, 0.2248], ["H", 0.6667, 0.1667, 0.2248], ["H", 0.8333, 0.5, 0.2248], ["H", 0.0, 0.8333, 0.2248], ["H", 0.0, 0.3333, 0.2248], ["O", 0.3434, 0.5592, 0.5997], ["N", 0.3377, 0.1585, 0.9663], ["O", 0.3258, 0.6687, 0.5536], ["Nb", 0.2256, 0.5713, 0.9362], ["Nb", 0.1423, 0.9792, 0.9447], ["O", 0.0452, 0.356, 0.5974], ["O", 0.8863, 0.1757, 0.6456], ["N", 0.4886, 0.4803, 0.968], ["O", 0.1463, 0.841, 0.9697], ["O", 0.1192, 0.1312, 0.5981], ["N", 0.6248, 0.2802, 0.874], ["O", 0.9891, 0.518, 0.9668], ["O", 0.0758, 0.6121, 0.9208], ["Nb", 0.2073, 0.8039, 0.9043], ["O", 0.6627, 0.0154, 0.7095], ["N", 0.0309, 0.8228, 0.9224], ["O", 0.8331, 0.1578, 0.7553], ["O", 0.3579, 0.9779, 0.8784], ["Nb", 0.1068, 0.5912, 0.7171], ["Nb", 0.1811, 0.009, 0.578], ["O", 0.4872, 0.8772, 0.602], ["Nb", 0.0039, 0.1902, 0.5798], ["O", 0.3923, 0.6612, 0.8622], ["O", 0.841, 0.1593, 0.5543], ["O", 0.6594, 0.165, 0.5935], ["Nb", 0.6568, 0.9393, 0.9366], ["N", 0.3433, 0.4865, 0.9205], ["O", 0.6558, 0.201, 0.6757], ["Nb", 0.5612, 0.0913, 0.8835], ["O", 0.5668, 0.9678, 0.8577], ["O", 0.1665, 0.7349, 0.8698], ["Ba", 0.2993, 0.7482, 0.7739], ["Nb", 0.3577, 0.3512, 0.9464], ["Nb", 0.999, 0.1899, 0.9433], ["N", 0.6108, 0.8016, 0.9132], ["N", 0.6011, 0.0867, 0.9203], ["O", 0.5087, 0.9698, 0.7584], ["O", 0.1241, 0.8811, 0.6075], ["O", 0.0234, 0.021, 0.5553], ["O", 0.4778, 0.2941, 0.9235], ["O", 0.3122, 0.992, 0.9272], ["O", 0.2207, 0.7794, 0.727], ["O", 0.0084, 0.0123, 0.9689], ["O", 0.523, 0.0255, 0.5542], ["Nb", 0.6605, 0.103, 0.7402], ["O", 0.927, 0.0641, 0.6898], ["O", 0.663, 0.3323, 0.5519], ["O", 0.0301, 0.5085, 0.5546], ["Nb", 0.6447, 0.9871, 0.5804], ["O", 0.8495, 0.1661, 0.9686], ["Ba", 0.1249, 0.44, 0.6477], ["Nb", 0.3582, 0.8128, 0.854], ["O", 0.4905, 0.5109, 0.5539], ["O", 0.2039, 0.6015, 0.6873], ["O", 0.6211, 0.8352, 0.651], ["O", 0.5078, 0.0001, 0.9685], ["N", 0.5719, 0.5466, 0.8823], ["O", 0.1499, 0.4996, 0.7429], ["O", 0.5799, 0.3931, 0.5969], ["O", 0.8326, 0.667, 0.9692], ["Nb", 0.1923, 0.5506, 0.5801], ["O", 0.6457, 0.2997, 0.9682], ["O", 0.18, 0.3261, 0.9687], ["N", 0.7847, 0.519, 0.9184], ["O", 0.3214, 0.8059, 0.8207], ["O", 0.3311, 0.7311, 0.6396], ["O", 0.8261, 0.0336, 0.5958], ["Nb", 0.4864, 0.6885, 0.6303], ["O", 0.6958, 0.4691, 0.6781], ["O", 0.3275, 0.9753, 0.6473], ["O", 0.1661, 0.6714, 0.601], ["Ba", 0.5112, 0.3006, 0.6481], ["N", 0.3474, 0.1648, 0.557], ["Nb", 0.8184, 0.148, 0.6786], ["Nb", 0.6353, 0.581, 0.5793], ["O", 0.8488, 0.049, 0.9235], ["O", 0.6504, 0.7088, 0.6064], ["Ba", 0.4126, 0.8714, 0.6849], ["Nb", 0.5048, 0.1476, 0.9465], ["Nb", 0.2987, 0.8713, 0.6185], ["O", 0.6666, 0.8486, 0.9681], ["O", 0.1642, 0.8608, 0.5547], ["Nb", 0.534, 0.2199, 0.5777], ["O", 0.9101, 0.5535, 0.7163], ["N", 0.7922, 0.6548, 0.5582], ["O", 0.1504, 0.1552, 0.9294], ["O", 0.1515, 0.3286, 0.5545], ["Ba", 0.8896, 0.9355, 0.6381], ["Nb", 0.76, 0.3792, 0.6994], ["Nb", 0.621, 0.4186, 0.8975], ["O", 0.6532, 0.854, 0.555], ["Ba", 0.049, 0.2311, 0.7297], ["O", 0.6442, 0.2681, 0.7282], ["Nb", 0.4661, 0.6316, 0.8954], ["Nb", 0.9262, 0.629, 0.9412], ["N", 0.3118, 0.6541, 0.9663], ["O", 0.05, 0.3584, 0.9282], ["N", 0.3369, 0.7385, 0.9119], ["O", 0.3735, 0.0578, 0.5978], ["O", 0.4262, 0.5199, 0.6471], ["N", 0.9275, 0.3353, 0.6937]]}, "structure_after_r2scan": {"lattice_angstrom": [[9.228, 5.328, 0.0], [-9.228, 5.328, 0.0], [0.0, 0.0, 52.358]], "sites_fractional": [["Si", 0.0026, 0.5005, 0.5241], ["Si", 0.1655, 0.8349, 0.5234], ["Si", 0.0024, 0.0007, 0.5235], ["Si", 0.1645, 0.3323, 0.5231], ["Si", 0.3312, 0.6675, 0.5229], ["Si", 0.3357, 0.1673, 0.5242], ["Si", 0.4976, 0.5009, 0.5222], ["Si", 0.6645, 0.8349, 0.5234], ["Si", 0.5023, 0.0024, 0.5226], ["Si", 0.6685, 0.335, 0.5211], ["Si", 0.8288, 0.6642, 0.5253], ["Si", 0.8349, 0.1664, 0.5229], ["C", 0.1659, 0.669, 0.5115], ["C", 0.3342, 0.0005, 0.5116], ["C", 0.1687, 0.1674, 0.5118], ["C", 0.3307, 0.4997, 0.5114], ["C", 0.4988, 0.8341, 0.5114], ["C", 0.4995, 0.3344, 0.5111], ["C", 0.6654, 0.6682, 0.5118], ["C", 0.8345, 0.9992, 0.5117], ["C", 0.669, 0.1674, 0.5108], ["C", 0.836, 0.5024, 0.5119], ["C", 0.997, 0.8317, 0.5123], ["C", 0.9994, 0.3331, 0.5112], ["Si", 0.1663, 0.6672, 0.4754], ["Si", 0.3334, 0.9999, 0.4754], ["Si", 0.1673, 0.1668, 0.4755], ["Si", 0.3325, 0.4996, 0.4752], ["Si", 0.4995, 0.8333, 0.4752], ["Si", 0.4991, 0.3331, 0.4751], ["Si", 0.6669, 0.6672, 0.4755], ["Si", 0.8337, 0.9996, 0.4754], ["Si", 0.6674, 0.1667, 0.4749], ["Si", 0.8345, 0.5011, 0.4756], ["Si", 0.9987, 0.8324, 0.4757], ["Si", 0.9996, 0.3332, 0.4753], ["C", 0.1667, 0.5, 0.4634], ["C", 0.3333, 0.8333, 0.4634], ["C", 0.1667, 1.0, 0.4634], ["C", 0.3333, 0.3333, 0.4634], ["C", 0.5, 0.6667, 0.4634], ["C", 0.5, 0.1667, 0.4634], ["C", 0.6667, 0.5, 0.4634], ["C", 0.8333, 0.8333, 0.4634], ["C", 0.6667, 1.0, 0.4634], ["C", 0.8333, 0.3333, 0.4634], ["C", 0.0, 0.6667, 0.4634], ["C", 0.0, 0.1667, 0.4634], ["Si", 0.1667, 0.5, 0.4272], ["Si", 0.3333, 0.8333, 0.4272], ["Si", 0.1667, 1.0, 0.4272], ["Si", 0.3333, 0.3333, 0.4272], ["Si", 0.5, 0.6667, 0.4272], ["Si", 0.5, 0.1667, 0.4272], ["Si", 0.6667, 0.5, 0.4272], ["Si", 0.8333, 0.8333, 0.4272], ["Si", 0.6667, 1.0, 0.4272], ["Si", 0.8333, 0.3333, 0.4272], ["Si", 0.0, 0.6667, 0.4272], ["Si", 0.0, 0.1667, 0.4272], ["C", 0.1667, 0.6667, 0.4152], ["C", 0.3333, 0.0, 0.4152], ["C", 0.1667, 0.1667, 0.4152], ["C", 0.3333, 0.5, 0.4152], ["C", 0.5, 0.8333, 0.4152], ["C", 0.5, 0.3333, 0.4152], ["C", 0.6667, 0.6667, 0.4152], ["C", 0.8333, 0.0, 0.4152], ["C", 0.6667, 0.1667, 0.4152], ["C", 0.8333, 0.5, 0.4152], ["C", 0.0, 0.8333, 0.4152], ["C", 0.0, 0.3333, 0.4152], ["Si", 0.1667, 0.6667, 0.3791], ["Si", 0.3333, 0.0, 0.3791], ["Si", 0.1667, 0.1667, 0.3791], ["Si", 0.3333, 0.5, 0.3791], ["Si", 0.5, 0.8333, 0.3791], ["Si", 0.5, 0.3333, 0.3791], ["Si", 0.6667, 0.6667, 0.3791], ["Si", 0.8333, 0.0, 0.3791], ["Si", 0.6667, 0.1667, 0.3791], ["Si", 0.8333, 0.5, 0.3791], ["Si", 0.0, 0.8333, 0.3791], ["Si", 0.0, 0.3333, 0.3791], ["C", 1.0, 0.5, 0.3672], ["C", 0.1667, 0.8333, 0.3672], ["C", 0.0, 0.0, 0.3672], ["C", 0.1667, 0.3333, 0.3672], ["C", 0.3333, 0.6667, 0.3672], ["C", 0.3333, 0.1667, 0.3672], ["C", 0.5, 0.5, 0.3672], ["C", 0.6667, 0.8333, 0.3672], ["C", 0.5, 1.0, 0.3672], ["C", 0.6667, 0.3333, 0.3672], ["C", 0.8333, 0.6667, 0.3672], ["C", 0.8333, 0.1667, 0.3672], ["Si", 1.0, 0.5, 0.331], ["Si", 0.1667, 0.8333, 0.331], ["Si", 0.0, 0.0, 0.331], ["Si", 0.1667, 0.3333, 0.331], ["Si", 0.3333, 0.6667, 0.331], ["Si", 0.3333, 0.1667, 0.331], ["Si", 0.5, 0.5, 0.331], ["Si", 0.6667, 0.8333, 0.331], ["Si", 0.5, 1.0, 0.331], ["Si", 0.6667, 0.3333, 0.331], ["Si", 0.8333, 0.6667, 0.331], ["Si", 0.8333, 0.1667, 0.331], ["C", 0.1667, 0.6667, 0.319], ["C", 0.3333, 0.0, 0.319], ["C", 0.1667, 0.1667, 0.319], ["C", 0.3333, 0.5, 0.319], ["C", 0.5, 0.8333, 0.319], ["C", 0.5, 0.3333, 0.319], ["C", 0.6667, 0.6667, 0.319], ["C", 0.8333, 0.0, 0.319], ["C", 0.6667, 0.1667, 0.319], ["C", 0.8333, 0.5, 0.319], ["C", 0.0, 0.8333, 0.319], ["C", 0.0, 0.3333, 0.319], ["H", 0.1667, 0.6667, 0.2986], ["H", 0.3333, 0.0, 0.2986], ["H", 0.1667, 0.1667, 0.2986], ["H", 0.3333, 0.5, 0.2986], ["H", 0.5, 0.8333, 0.2986], ["H", 0.5, 0.3333, 0.2986], ["H", 0.6667, 0.6667, 0.2986], ["H", 0.8333, 0.0, 0.2986], ["H", 0.6667, 0.1667, 0.2986], ["H", 0.8333, 0.5, 0.2986], ["H", 0.0, 0.8333, 0.2986], ["H", 0.0, 0.3333, 0.2986], ["Si", 0.9982, 0.5042, 0.9982], ["Si", 0.1638, 0.8336, 0.0008], ["Si", 0.9994, 0.0003, 0.0007], ["Si", 0.1701, 0.3336, 0.0006], ["Si", 0.3291, 0.6636, 0.999], ["Si", 0.3345, 0.1652, 0.9998], ["Si", 0.5, 0.4989, 0.0004], ["Si", 0.6654, 0.8348, 0.9994], ["Si", 0.4993, 0.9963, 0.0008], ["Si", 0.6637, 0.3285, 0.9998], ["Si", 0.8312, 0.6665, 0.0003], ["Si", 0.8368, 0.1676, 0.0003], ["C", 0.1645, 0.667, 0.0117], ["C", 0.3337, 0.9989, 0.0121], ["C", 0.1677, 0.166, 0.0123], ["C", 0.3337, 0.5002, 0.0122], ["C", 0.4977, 0.8302, 0.0117], ["C", 0.5004, 0.3318, 0.0122], ["C", 0.6659, 0.6683, 0.0115], ["C", 0.8329, 0.9997, 0.0121], ["C", 0.6678, 0.1646, 0.0118], ["C", 0.83, 0.4976, 0.0113], ["C", 0.9974, 0.8331, 0.0125], ["C", 0.0026, 0.3375, 0.011], ["Si", 0.1661, 0.6664, 0.0477], ["Si", 0.3333, 0.9998, 0.0481], ["Si", 0.1672, 0.1665, 0.0481], ["Si", 0.3333, 0.5001, 0.048], ["Si", 0.4992, 0.8323, 0.0478], ["Si", 0.4999, 0.3328, 0.048], ["Si", 0.6664, 0.6671, 0.0478], ["Si", 0.833, 0.9996, 0.048], ["Si", 0.667, 0.1663, 0.048], ["Si", 0.8326, 0.4992, 0.0476], ["Si", 0.9993, 0.8332, 0.0482], ["Si", 0.0008, 0.3348, 0.0476], ["C", 0.1667, 0.5, 0.06], ["C", 0.3333, 0.8333, 0.06], ["C", 0.1667, 1.0, 0.06], ["C", 0.3333, 0.3333, 0.06], ["C", 0.5, 0.6667, 0.06], ["C", 0.5, 0.1667, 0.06], ["C", 0.6667, 0.5, 0.06], ["C", 0.8333, 0.8333, 0.06], ["C", 0.6667, 1.0, 0.06], ["C", 0.8333, 0.3333, 0.06], ["C", 0.0, 0.6667, 0.06], ["C", 0.0, 0.1667, 0.06], ["Si", 0.1667, 0.5, 0.0962], ["Si", 0.3333, 0.8333, 0.0962], ["Si", 0.1667, 1.0, 0.0962], ["Si", 0.3333, 0.3333, 0.0962], ["Si", 0.5, 0.6667, 0.0962], ["Si", 0.5, 0.1667, 0.0962], ["Si", 0.6667, 0.5, 0.0962], ["Si", 0.8333, 0.8333, 0.0962], ["Si", 0.6667, 1.0, 0.0962], ["Si", 0.8333, 0.3333, 0.0962], ["Si", 0.0, 0.6667, 0.0962], ["Si", 0.0, 0.1667, 0.0962], ["C", 0.1667, 0.6667, 0.1082], ["C", 0.3333, 0.0, 0.1082], ["C", 0.1667, 0.1667, 0.1082], ["C", 0.3333, 0.5, 0.1082], ["C", 0.5, 0.8333, 0.1082], ["C", 0.5, 0.3333, 0.1082], ["C", 0.6667, 0.6667, 0.1082], ["C", 0.8333, 0.0, 0.1082], ["C", 0.6667, 0.1667, 0.1082], ["C", 0.8333, 0.5, 0.1082], ["C", 0.0, 0.8333, 0.1082], ["C", 0.0, 0.3333, 0.1082], ["Si", 0.1667, 0.6667, 0.1443], ["Si", 0.3333, 0.0, 0.1443], ["Si", 0.1667, 0.1667, 0.1443], ["Si", 0.3333, 0.5, 0.1443], ["Si", 0.5, 0.8333, 0.1443], ["Si", 0.5, 0.3333, 0.1443], ["Si", 0.6667, 0.6667, 0.1443], ["Si", 0.8333, 0.0, 0.1443], ["Si", 0.6667, 0.1667, 0.1443], ["Si", 0.8333, 0.5, 0.1443], ["Si", 0.0, 0.8333, 0.1443], ["Si", 0.0, 0.3333, 0.1443], ["C", 1.0, 0.5, 0.1562], ["C", 0.1667, 0.8333, 0.1562], ["C", 0.0, 0.0, 0.1562], ["C", 0.1667, 0.3333, 0.1562], ["C", 0.3333, 0.6667, 0.1562], ["C", 0.3333, 0.1667, 0.1562], ["C", 0.5, 0.5, 0.1562], ["C", 0.6667, 0.8333, 0.1562], ["C", 0.5, 1.0, 0.1562], ["C", 0.6667, 0.3333, 0.1562], ["C", 0.8333, 0.6667, 0.1562], ["C", 0.8333, 0.1667, 0.1562], ["Si", 1.0, 0.5, 0.1924], ["Si", 0.1667, 0.8333, 0.1924], ["Si", 0.0, 0.0, 0.1924], ["Si", 0.1667, 0.3333, 0.1924], ["Si", 0.3333, 0.6667, 0.1924], ["Si", 0.3333, 0.1667, 0.1924], ["Si", 0.5, 0.5, 0.1924], ["Si", 0.6667, 0.8333, 0.1924], ["Si", 0.5, 1.0, 0.1924], ["Si", 0.6667, 0.3333, 0.1924], ["Si", 0.8333, 0.6667, 0.1924], ["Si", 0.8333, 0.1667, 0.1924], ["C", 0.1667, 0.6667, 0.2044], ["C", 0.3333, 0.0, 0.2044], ["C", 0.1667, 0.1667, 0.2044], ["C", 0.3333, 0.5, 0.2044], ["C", 0.5, 0.8333, 0.2044], ["C", 0.5, 0.3333, 0.2044], ["C", 0.6667, 0.6667, 0.2044], ["C", 0.8333, 0.0, 0.2044], ["C", 0.6667, 0.1667, 0.2044], ["C", 0.8333, 0.5, 0.2044], ["C", 0.0, 0.8333, 0.2044], ["C", 0.0, 0.3333, 0.2044], ["H", 0.1667, 0.6667, 0.2248], ["H", 0.3333, 0.0, 0.2248], ["H", 0.1667, 0.1667, 0.2248], ["H", 0.3333, 0.5, 0.2248], ["H", 0.5, 0.8333, 0.2248], ["H", 0.5, 0.3333, 0.2248], ["H", 0.6667, 0.6667, 0.2248], ["H", 0.8333, 0.0, 0.2248], ["H", 0.6667, 0.1667, 0.2248], ["H", 0.8333, 0.5, 0.2248], ["H", 0.0, 0.8333, 0.2248], ["H", 0.0, 0.3333, 0.2248], ["O", 0.3322, 0.5385, 0.5991], ["N", 0.3376, 0.1569, 0.9665], ["O", 0.3218, 0.6615, 0.554], ["Nb", 0.2257, 0.5719, 0.9365], ["Nb", 0.1435, 0.9807, 0.9451], ["O", 0.0362, 0.3412, 0.5975], ["O", 0.919, 0.1363, 0.6517], ["N", 0.4845, 0.4771, 0.9681], ["O", 0.1484, 0.8427, 0.9699], ["O", 0.1155, 0.1202, 0.5983], ["N", 0.6341, 0.2763, 0.8746], ["O", 0.9918, 0.5193, 0.967], ["O", 0.078, 0.6138, 0.921], ["Nb", 0.2103, 0.8067, 0.9045], ["O", 0.6699, 0.9834, 0.7108], ["N", 0.0322, 0.8231, 0.9229], ["O", 0.83, 0.1266, 0.7582], ["O", 0.3632, 0.978, 0.8785], ["Nb", 0.1125, 0.5481, 0.7165], ["Nb", 0.1803, 0.9991, 0.5784], ["O", 0.4883, 0.8639, 0.6016], ["Nb", 0.0017, 0.1797, 0.5793], ["O", 0.3887, 0.6569, 0.8629], ["O", 0.838, 0.1532, 0.5546], ["O", 0.6557, 0.1524, 0.5948], ["Nb", 0.6501, 0.9296, 0.936], ["N", 0.3409, 0.4856, 0.9207], ["O", 0.6844, 0.1738, 0.6769], ["Nb", 0.5669, 0.0862, 0.8836], ["O", 0.5698, 0.9599, 0.858], ["O", 0.1714, 0.7347, 0.87], ["Ba", 0.2939, 0.7217, 0.7744], ["Nb", 0.3573, 0.3516, 0.9462], ["Nb", 0.9965, 0.1885, 0.9435], ["N", 0.6117, 0.7937, 0.9124], ["N", 0.5986, 0.0804, 0.9207], ["O", 0.5079, 0.9477, 0.759], ["O", 0.1264, 0.8741, 0.608], ["O", 0.0225, 0.0158, 0.5553], ["O", 0.4811, 0.2945, 0.9238], ["O", 0.3122, 0.9945, 0.927], ["O", 0.226, 0.7395, 0.7255], ["O", 0.0076, 0.0108, 0.9691], ["O", 0.5229, 0.0202, 0.5542], ["Nb", 0.6644, 0.0743, 0.7412], ["O", 0.9479, 0.0424, 0.7007], ["O", 0.6595, 0.3292, 0.5523], ["O", 0.0232, 0.5015, 0.5548], ["Nb", 0.6439, 0.9776, 0.5798], ["O", 0.8539, 0.1705, 0.9691], ["Ba", 0.1356, 0.4049, 0.6475], ["Nb", 0.3605, 0.8108, 0.8539], ["O", 0.4924, 0.5025, 0.5539], ["O", 0.2179, 0.561, 0.6874], ["O", 0.6196, 0.8024, 0.6498], ["O", 0.5026, 0.9997, 0.9689], ["N", 0.5699, 0.538, 0.8823], ["O", 0.1569, 0.4702, 0.7446], ["O", 0.5802, 0.3742, 0.5977], ["O", 0.833, 0.6656, 0.9692], ["Nb", 0.1847, 0.5371, 0.5793], ["O", 0.6444, 0.2977, 0.9683], ["O", 0.1787, 0.3233, 0.9689], ["N", 0.785, 0.5143, 0.9189], ["O", 0.3215, 0.7999, 0.8204], ["O", 0.3303, 0.7085, 0.6384], ["O", 0.8235, 0.0241, 0.5959], ["Nb", 0.4833, 0.6618, 0.6286], ["O", 0.6971, 0.429, 0.6784], ["O", 0.3345, 0.9511, 0.6476], ["O", 0.1605, 0.6581, 0.601], ["Ba", 0.5385, 0.2505, 0.6463], ["N", 0.3454, 0.1566, 0.5575], ["Nb", 0.8468, 0.1188, 0.6849], ["Nb", 0.6395, 0.5597, 0.5782], ["O", 0.8451, 0.0436, 0.9244], ["O", 0.6475, 0.6855, 0.6046], ["Ba", 0.4228, 0.8293, 0.6848], ["Nb", 0.5041, 0.1469, 0.9468], ["Nb", 0.3008, 0.8514, 0.6181], ["O", 0.6649, 0.848, 0.9682], ["O", 0.1618, 0.8529, 0.5549], ["Nb", 0.5309, 0.205, 0.5774], ["O", 0.9216, 0.5287, 0.7148], ["N", 0.7991, 0.6483, 0.5582], ["O", 0.1507, 0.1556, 0.9296], ["O", 0.1505, 0.3261, 0.5548], ["Ba", 0.8854, 0.8994, 0.6333], ["Nb", 0.7695, 0.3486, 0.7002], ["Nb", 0.6239, 0.4127, 0.8976], ["O", 0.6529, 0.8477, 0.5548], ["Ba", 0.066, 0.1999, 0.7389], ["O", 0.6526, 0.2417, 0.7289], ["Nb", 0.4667, 0.6239, 0.895], ["Nb", 0.9284, 0.6291, 0.9414], ["N", 0.3132, 0.6492, 0.9667], ["O", 0.0477, 0.3576, 0.9287], ["N", 0.3398, 0.7441, 0.9132], ["O", 0.3732, 0.0428, 0.5977], ["O", 0.4231, 0.4971, 0.646], ["N", 0.9454, 0.3073, 0.6995]]}, "definitions": "The barrier for holes is the channel's valence edge less the insulator's, and that for electrons is the insulator's conduction edge less the channel's. By our own rule, the glass's valence edge passes over one filled level for every 20 anions, which in oxides usually puts it 0.2 to 0.7 eV under the highest, and with nitrogen can put it further. Its conduction edge passes over up to as many empty levels that are spread over fewer than ten atoms.", "run_times": ["r²SCAN and HSE06 on the channel's crystal (8 atoms): 8 s on 16 vCPUs (Intel Xeon).", "melt, quench and vibrations of the glass with PET-MAD, 6 runs (105 atoms): 2,653 to 2,904 s each on 4 vCPUs (AMD EPYC).", "r²SCAN relaxation of the glass in the DFT code, 6 runs (105 atoms): 193 to 1,558 s each on 16 vCPUs (AMD EPYC, Intel Xeon).", "levels of the glass in the DFT code, once with HSE06 and twice with dielectric-dependent PBE0, 6 runs (105 atoms): 345 to 548 s each on 16 vCPUs (AMD EPYC, Intel Xeon).", "melt and quench of the insulator on the channel with PET-MAD, 10 runs (269 atoms): 1,257 to 3,657 s each on 16 vCPUs (AMD EPYC).", "r²SCAN relaxation of the stack in the DFT code, 10 runs (365 atoms): 200 to 943 s each on 16 vCPUs (AMD EPYC, Intel Xeon)."]}